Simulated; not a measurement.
{"formula": "BaCoTeO6", "space_group": "C2", "property": "quasiparticle band gap", "method": {"name": "G₀W₀ from r²SCAN, without phonons or spin–orbit coupling, but for the values that name the coupling", "program": "VASP 6.6.1", "known_error": "In our tests on 16 magnetic insulators of 3d metals, G₀W₀ from r²SCAN missed the measured gap, mostly an optical one, by 0.35 eV on average and by 1.1 at worst, and was usually too narrow."}, "notes": ["The d orbitals of Co are filled as in the ground state, but neither r²SCAN nor G₀W₀ has a U.", "Whether the gap is direct is judged in the zone of the magnetic cell, which is twice as large as the crystal's primitive cell and folds its bands.", "VASP gives the quasiparticle levels, in the ground state's magnetic order, and our own scripts extrapolate them in k-points and basis and interpolate them between k-points.", "The remaining notes are on the crystal's structure and ground state.", "The crystal's structure is within 0.1 Å of space group P312.", "r²SCAN+U can choose the wrong magnetic order, or give one to a crystal that really has none.", "With a U, an order of the d orbitals can distort a crystal far more than it really does."], "caution": "Some of these results are doubtful; see the notes after them.", "structure": {"cell": {"a": 5.086, "b": 8.734, "c": 5.837, "beta": 90.56}, "sites": [["Ba", "2a", 0, 0, 0], ["Co", "2b", 0, 0.6698, 0.5], ["Te", "2b", 0, 0.3325, 0.5], ["O", "4c", 0.1124, 0.5029, 0.6855], ["O", "4c", 0.1875, 0.8032, 0.685], ["O", "4c", 0.1967, 0.1903, 0.6862]], "relaxed_in": "r²SCAN+U (U = 2.3 eV on Co)", "starting_structure": "a calculated one from the Alexandria database"}, "values": {"band_gap_eV": 2.01, "gap_type": "direct, or nearly so", "least_direct_gap_eV": 2.01, "numerical_error_eV": 0.17, "band_gap_with_spin_orbit_eV": 2.0, "band_gap_in_r²SCAN_eV": 0.9, "quasiparticle_weight_at_valence_top": 0.68, "quasiparticle_weight_at_conduction_bottom": 0.65}, "ground_state": {"method": "r²SCAN+U", "program": "our DFT code", "energy_above_hull_meV_per_atom": 3, "band_gap_eV": 1.91, "band_gap_with_spin_orbit_eV": 1.9, "magnetic_order": "antiferromagnetic"}, "notes_on_the_results": {"notes": ["Other k-points, in another valley or along a flat band, lie so near an edge in energy that whether the gap is direct is too close to tell.", "By their charge within the atoms' spheres, the states at the top are 52% Co d and 35% O p, and those at the bottom 71% Co d and 17% O p. In these runs r²SCAN's own gap is 0.90 eV. The electrons' permittivity ε∞, in the RPA on r²SCAN's orbitals, is 4.2 on the finest mesh. The quasiparticles' weights Z are 0.68 at the top and 0.65 at the bottom.", "Convergence: meshes of 8 and 12 k-points, with the screening and the empty bands cut off at 100 eV, put the two edge states 2.28 eV apart. Extrapolating the mesh changes that by −0.01 eV, and extrapolating the basis by −0.26 eV. These steps are numerical, and only their sum is G₀W₀'s gap. The basis's effect was found on a coarse mesh, in the chemical cell with parallel spins, with cutoffs of up to 400 eV, and carried to these states by a fit on their orbitals. The gap's numerical error is about ±0.17 eV, mostly from the basis.", "With spin–orbit coupling and the spins along c, the gap is 2.00 eV. The shifts are those of like states in self-consistent r²SCAN+U, at the edges' k-points and others near them in energy. That run has a U of 4 eV, starts from the collinear filling of the d orbitals, and tries no other.", "The remaining notes are on the crystal's structure and ground state.", "The crystal's relaxation began in space group P312 with 9 atoms in the primitive cell, and didn't keep that symmetry."]}, "run_times": {"this_property": ["Our DFT code, r²SCAN+U single point with band energies (18 atoms, 180 k-points, bands at 3 k-points, spin-polarised): 4 s on one H100 GPU."]}}